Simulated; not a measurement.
{"formula": "ZrI3", "space_group": "Pmmn", "property": "relaxed structure and ground state", "method": {"name": "MS2", "program": "VASP 6.6.1", "in_general": "The crystal is relaxed with density functional theory in VASP, a plane-wave PAW code, using MS2, a meta-GGA functional, with spin. DFT starts from a learned potential's guess (PET-MAD or PET-OMat) where that lies near the starting structure, and from the starting structure too where the guess goes far. A few collinear magnetic orders are tried wherever a moment survives, and the relaxation keeps the starting symmetry unless such an order lowers it. All this is at 0 K, for perfectly ordered crystals, without zero-point energy, spin–orbit coupling, a Hubbard U or long-range dispersion forces. VASP gives the energies, forces and stresses, and our own optimiser moves the atoms and the cell, with the stress corrected for the finite cutoff. In our tests, runs on one structure settled in states up to 0.17 eV per atom apart, and volumes were up to 8% too small.", "caveats": ["Spin–orbit coupling, which is left out, may narrow or close this gap. In our tests on 207 iodides, pooled over methods from PBE and r²SCAN to hybrids and G₀W₀, it took 0.2 eV off the gap in the median, and up to 0.5.", "An early structure has it in P6₃/mcm. This is the later one, in Pmmn, with Zr in pairs."]}, "values": {"volume_Å3_per_atom": 42.36, "density_g_per_cm3": 4.63, "formation_energy_eV_per_atom": -1.006, "band_gap_eV": 0.36, "least_direct_gap_eV": 0.43, "magnetic_order": "none"}, "structure": {"origin_choice": 2, "cell": {"a": 6.672, "b": 13.25, "c": 7.666}, "sites": [["Zr", "4f", 0.0178, 0.25, 0.2468], ["I", "2a", 0.25, 0.25, 0.9308], ["I", "2b", 0.25, 0.75, 0.4473], ["I", "4e", 0.25, 0.0917, 0.4052], ["I", "4e", 0.25, 0.5967, 0.9057]], "relaxed_in": "MS2", "starting_structure": "a calculated one from the Materials Project", "before_relaxation": {"space_group": "Pmmn", "origin_choice": 2, "cell": {"a": 6.68, "b": 13.194, "c": 7.6}, "sites": [["Zr", "4f", 0.0178, 0.25, 0.2469], ["I", "2a", 0.25, 0.25, 0.9266], ["I", "2b", 0.25, 0.75, 0.4424], ["I", "4e", 0.25, 0.0904, 0.4076], ["I", "4e", 0.25, 0.595, 0.9081]]}}, "notes_on_the_results": {"notes": ["Relaxed ZrI₃: space group Pmmn, 16 atoms in the primitive cell, 42.36 Å³ per atom, 4.63 g/cm³", "Neighbours: Zr has 6 I (3 at 2.88 and 3 at 2.95 Å) and 2 Zr at 3.10 and 3.57 Å [ZrI₆ octahedron, angles 87 to 94°]. I1 has 2 Zr at 2.88 Å (65° apart). I2 has 2 Zr at 2.95 Å (75° apart). I3 has 2 Zr at 2.88 Å (65° apart). I4 has 2 Zr at 2.95 Å (75° apart).", "The strongest bonds, judged by their lengths, form chains, and the shortest contact between those is I–I at 4.38 Å.", "Formation energy: −1.006 eV per atom, from hcp Zr (space group P6_3/mmc) and solid I₂ (space group Cmce).", "Magnetism: no moments. No lower state came from starting with parallel or opposed spins.", "Band gap (MS2): 0.36 eV, indirect, from the zone-boundary point k = (0.5, 0.5, 0.5) to the zone-boundary point k = (0, 0.5, 0.5). The least direct gap is 0.43 eV, at the zone-boundary point k = (0.5, 0.5, 0.5). Spin–orbit coupling, which is left out, may narrow or close this gap. In our tests on 207 iodides, pooled over methods from PBE and r²SCAN to hybrids and G₀W₀, it took 0.2 eV off the gap in the median, and up to 0.5. Here k is in the reciprocal axes of the conventional cell."]}, "run_times": {"this_calculation": ["The learned potential PET-MAD, first guess at the structure, which DFT may not use (16 atoms): 13 s on 4 vCPUs (AMD EPYC).", "VASP, MS2 single point, 4 runs (16 atoms): from 3.1 min (18 k-points, light settings) to 9.7 min (32 k-points) on 4 vCPUs (AMD EPYC), summing to 29 min.", "The learned potential PET-OMat, finite-difference Hessian to precondition DFT's relaxation, 2 runs (16 atoms): 9 to 11 s each on 4 vCPUs.", "VASP, MS2 relaxation, 2 runs (16 atoms): 6.4 min (36 k-points, 3 steps) and 7.8 min (18 k-points, 5 steps) on 16 vCPUs (AMD EPYC).", "VASP, MS2 single point with band energies (16 atoms, 36 k-points, bands at 113 k-points): 13 min on 16 vCPUs (AMD EPYC).", "Together these used 9.1 vCPU-hours."]}}